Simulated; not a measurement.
{"material": "amorphous B₇₅C₂₀H₅ at 1.956 g/cm³", "family": "covalent amorphous films", "design": {"base": "B", "second": "C", "second_percent": 20, "third": "H", "third_percent": 5, "fourth": null, "fourth_percent": 0, "packing": 76}, "nominal_atomic_percent": {"B": 75.0, "C": 20.0, "H": 5.0}, "method": "One cell of this glass, which learned potentials quenched from the melt and DFT then relaxed. One cell's values scatter about the glass's. Springs hindered gas molecules from forming while it was hot, and where there is Si they also hinder any O from bonding to C or H. The density is an input. So fast a quench leaves far more dangling bonds than a real film has, and the composition may really crystallise or unmix. VASP then calculated the cells in r²SCAN+rVV10 at one k-point, without spin. A cell counts as relaxed if no force is over 0.15 eV/Å. A learned potential proposes how the ions follow a strain or a field, and directions in which it slides are pinned. That can leave one cell's modulus a fifth too high. The moduli are Voigt's averages, an upper bound. Neighbours are counted within 0.4 Å of the sum of their covalent radii but not across four-membered rings, and their means are over the atoms other than hydrogen. The mean bond length averages each kind of bond's median, and leaves out bonds to hydrogen. The formation energy is from the elements' crystals and molecules, whose runs had their own cutoff and k-meshes, with no correction. The electrons' responses are plain r²SCAN's. The spectrum is of independent electrons on a finer mesh, with the empty bands raised by HSE06's shift. The index is at 633 nm, from ε∞ in a finite field, with that spectrum's dispersion. A defect's absorption can pull a cell's index below √ε∞.", "check_against_measurements": {"summary": "Against measurements on deposited films, at their measured densities, this method's mean error, and its root-mean-square error in a change, were: Young's modulus 15% high and 31% (9 cases, and 4 with no value); index 31% high and 76% (10 cases, and 7 with no value); dielectric constant κ 4% low and 23% (13 cases, and 1 with no value). Over amorphous materials of all sorts, they were 1% high and 2% for 50 bond lengths, and 1% high and 13% for 53 coordination numbers. The index did no better than predicting no change. No formation energy or thermal conductivity was compared.", "properties": {"Young's modulus": {"bar": "missed, with an error in a change of 31%, against a bar of 22% and 143% for predicting no change", "least_change_taken_as_resolved": "37%"}, "dielectric constant κ": {"bar": "missed, with an error in a change of 23%, against a bar of 15% and 40% for predicting no change", "least_change_taken_as_resolved": "27%"}, "mean bond length": {"bar": "missed, with an error in a change of 2.7% among films, against a bar of 2% and 22% for predicting no change", "least_change_taken_as_resolved": "4%"}, "mean coordination number": {"bar": "missed, with an error in a change of 13% (15% among films), against a bar of 10% and 69% for predicting no change", "least_change_taken_as_resolved": "17%"}}, "failed": {"refractive index": "an error in a change of 76%, against a bar of 3.5% and 18% for predicting no change"}}, "atoms_in_the_cell": {"B": 79, "C": 21, "H": 5}, "density_g_per_cm3": 1.956, "youngs_modulus_gpa": 244.468, "mean_coordination": 5.04, "mean_bond_length_angstrom": 1.744, "formation_energy_ev_per_atom": 0.311, "pressure_gpa": -6.054, "bulk_modulus_gpa": 120.782, "shear_modulus_gpa": 105.133, "hse06_gap_between_levels_at_gamma_ev": 0.529, "failures": ["It gave no response to a field. Its ε∞ was very uneven or far too large, as a level in the gap can make it, and is left out."], "structure_from_the_learned_potential": {"cubic_cell_side_angstrom": 9.808, "positions_angstrom": {"B": [[0.955, 2.843, 1.966], [5.541, 1.415, 6.255], [4.942, 7.648, 1.951], [0.158, 8.579, 9.297], [1.011, 6.067, 0.954], [4.071, 5.333, 8.272], [5.466, 3.502, 4.917], [7.807, 7.208, 1.296], [9.007, 3.198, 2.402], [6.367, 9.681, 0.433], [4.976, 0.768, 3.071], [7.492, 9.023, 1.708], [5.561, 5.336, 7.39], [0.362, 8.588, 5.19], [9.756, 3.26, 0.728], [4.511, 3.412, 1.748], [6.205, 6.458, 1.681], [7.193, 5.916, 8.148], [7.015, 6.141, 4.938], [8.251, 6.051, 6.311], [6.245, 0.392, 7.505], [3.502, 3.209, 3.16], [5.409, 3.904, 8.33], [8.5, 2.029, 6.888], [5.379, 5.202, 5.661], [2.188, 3.331, 8.421], [9.779, 4.921, 0.076], [2.674, 6.468, 3.087], [6.512, 6.501, 6.572], [8.997, 4.92, 2.885], [4.764, 1.194, 7.891], [1.345, 7.828, 0.324], [9.414, 9.3, 3.646], [1.486, 4.224, 0.956], [7.32, 3.329, 4.418], [9.133, 3.619, 4.232], [2.883, 4.269, 7.112], [9.299, 7.517, 6.079], [2.031, 4.001, 2.751], [0.951, 4.208, 7.225], [6.705, 3.037, 9.274], [5.948, 8.248, 9.13], [4.901, 1.366, 4.66], [7.594, 8.429, 9.803], [3.365, 1.448, 3.764], [9.018, 8.274, 7.428], [8.025, 0.912, 3.613], [0.42, 2.212, 6.683], [0.869, 5.551, 2.666], [5.791, 3.669, 6.687], [6.269, 4.796, 4.038], [8.007, 4.941, 4.334], [4.901, 8.732, 0.622], [3.919, 5.705, 6.528], [7.904, 0.674, 7.948], [7.03, 2.675, 6.002], [4.422, 2.802, 7.446], [0.662, 3.523, 5.388], [1.995, 5.363, 4.003], [7.582, 3.528, 7.497], [4.988, 2.404, 9.156], [8.471, 8.271, 4.655], [6.669, 7.799, 2.664], [7.331, 0.95, 6.224], [6.855, 6.786, 9.614], [8.424, 4.357, 1.219], [8.156, 2.265, 8.597], [2.696, 8.327, 1.146], [2.696, 6.634, 0.621], [6.759, 8.617, 5.141], [2.791, 3.352, 0.207], [9.104, 6.04, 1.471], [1.988, 4.689, 5.661], [2.802, 3.031, 5.681], [5.699, 9.294, 2.099], [1.965, 2.151, 2.992], [6.448, 1.214, 9.118], [5.139, 6.975, 0.258], [4.001, 1.789, 2.064]], "C": [[3.978, 2.475, 0.598], [1.748, 1.201, 4.369], [8.707, 9.085, 8.653], [5.924, 4.059, 1.644], [8.647, 0.033, 2.434], [7.575, 0.124, 4.898], [5.969, 8.699, 7.635], [0.852, 2.606, 8.161], [3.85, 6.178, 9.514], [1.072, 9.611, 4.243], [8.34, 4.988, 7.58], [9.63, 4.833, 8.226], [3.991, 2.854, 4.623], [3.35, 7.365, 2.138], [6.088, 5.142, 2.533], [1.572, 2.048, 5.582], [8.14, 2.436, 3.446], [7.132, 7.508, 4.154], [9.588, 2.606, 9.144], [6.978, 3.845, 0.767], [6.21, 8.023, 6.504]], "H": [[3.51, 6.817, 6.441], [3.886, 0.41, 8.081], [9.256, 0.628, 1.755], [3.627, 9.155, 0.506], [1.716, 9.004, 3.577]]}}, "structure_relaxed_by_dft": {"cubic_cell_side_angstrom": 9.808, "positions_angstrom": {"B": [[1.134, 2.783, 1.772], [5.61, 1.334, 6.219], [4.937, 7.644, 1.956], [0.198, 8.449, 9.104], [1.045, 6.036, 0.957], [4.058, 5.353, 8.229], [5.614, 3.462, 4.914], [7.8, 7.233, 1.304], [8.952, 3.217, 2.39], [6.346, 9.697, 0.427], [4.939, 0.754, 3.033], [7.502, 9.033, 1.685], [5.533, 5.398, 7.348], [9.484, 9.254, 5.22], [9.713, 3.251, 0.783], [4.634, 3.287, 1.823], [6.21, 6.473, 1.647], [7.187, 5.925, 8.194], [7.0, 6.148, 4.902], [8.253, 6.031, 6.218], [6.228, 0.394, 7.529], [3.548, 3.208, 3.224], [5.383, 3.923, 8.274], [8.475, 2.021, 6.925], [5.426, 5.194, 5.624], [2.083, 3.393, 8.484], [9.722, 4.934, 0.091], [2.555, 6.41, 3.02], [6.547, 6.525, 6.571], [9.05, 4.907, 2.918], [4.695, 1.205, 7.78], [1.343, 7.77, 0.302], [9.633, 9.264, 3.449], [1.456, 4.279, 0.97], [7.303, 3.317, 4.368], [9.057, 3.596, 4.223], [2.901, 4.242, 7.157], [9.094, 7.663, 6.117], [2.03, 3.952, 2.738], [0.854, 4.132, 7.22], [6.666, 3.031, 9.268], [5.942, 8.259, 9.122], [4.935, 1.319, 4.655], [7.607, 8.462, 9.771], [3.385, 1.412, 3.823], [9.412, 8.241, 7.568], [8.121, 0.882, 3.6], [0.339, 2.344, 6.737], [0.941, 5.433, 2.629], [5.857, 3.678, 6.683], [6.239, 4.839, 4.029], [8.027, 4.977, 4.319], [4.886, 8.723, 0.609], [3.992, 5.716, 6.553], [7.892, 0.637, 7.986], [7.002, 2.645, 5.981], [4.372, 2.831, 7.409], [0.42, 3.504, 5.498], [2.166, 5.153, 3.959], [7.517, 3.532, 7.528], [4.977, 2.405, 9.151], [8.535, 8.143, 4.486], [6.648, 7.831, 2.639], [7.373, 0.93, 6.246], [6.833, 6.804, 9.628], [8.416, 4.397, 1.208], [8.116, 2.267, 8.616], [2.726, 8.288, 1.109], [2.729, 6.592, 0.62], [6.829, 8.613, 5.139], [2.716, 3.241, 0.224], [9.108, 6.054, 1.49], [1.935, 4.284, 5.489], [3.108, 2.955, 5.93], [5.702, 9.305, 2.077], [2.006, 2.162, 2.941], [6.435, 1.221, 9.127], [5.133, 6.984, 0.248], [3.958, 1.739, 2.065]], "C": [[3.971, 2.47, 0.595], [1.79, 1.376, 4.327], [8.688, 9.112, 8.655], [5.94, 4.075, 1.643], [8.73, 0.023, 2.366], [7.809, 0.097, 4.975], [5.955, 8.699, 7.627], [0.78, 2.618, 8.235], [3.846, 6.174, 9.523], [0.984, 0.011, 4.407], [8.315, 5.016, 7.572], [9.592, 4.844, 8.245], [4.107, 2.788, 4.662], [3.336, 7.355, 2.154], [6.07, 5.176, 2.518], [1.669, 2.364, 5.534], [8.148, 2.401, 3.414], [7.125, 7.517, 4.113], [9.527, 2.583, 9.211], [6.97, 3.87, 0.744], [6.223, 8.039, 6.481]], "H": [[3.434, 6.74, 6.305], [3.795, 0.434, 7.938], [9.235, 0.681, 1.654], [3.593, 9.158, 0.477], [1.712, 9.002, 4.538]]}}, "run_times": ["melt and quenches on learned NEPs in LAMMPS, and an anneal on PET-MAD-S 1.6, 6 runs (103 to 107 atoms): 2,875 to 6,368 s each on 4 vCPUs (AMD EPYC, Intel Xeon).", "r²SCAN+rVV10 relaxation in VASP, 6 runs (103 to 107 atoms): 463 to 1,289 s each on 16 vCPUs (AMD EPYC, Intel Xeon).", "r²SCAN response to a field in VASP, 3 runs (103 to 105 atoms): 392 to 1,424 s each on 16 vCPUs (AMD EPYC, Intel Xeon).", "r²SCAN+rVV10 force constants in VASP, 3 runs (103 to 105 atoms): 467 to 809 s each on 16 vCPUs (AMD EPYC, Intel Xeon).", "r²SCAN+rVV10 elastic constants in VASP, 6 runs (103 to 107 atoms): 435 to 1,148 s each on 16 vCPUs (AMD EPYC, Intel Xeon).", "HSE06 levels in VASP, 4 runs (103 to 107 atoms): 46 to 95 s each on 16 vCPUs (AMD EPYC, Intel Xeon).", "r²SCAN optical spectrum in VASP, 4 runs (103 to 107 atoms): 139 to 310 s each on 16 vCPUs (AMD EPYC, Intel Xeon).", "r²SCAN response to a field in VASP, with no result: 3,952 s on 16 vCPUs (AMD EPYC)."]}